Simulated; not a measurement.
{"formula": "YAgZn10", "space_group": "Pmmm", "property": "optical response and colour of a metal", "method": {"name": "r²SCAN", "program": "dft", "known_error": "In our tests on 21 metals, its reflectance near 633 nm missed the measured one by 4 percentage points in the median, but by 19 to 28 in copper, TiN and AuAl₂, and in an earlier test by 38 in VN."}, "notes": ["The spectrum is that of independent particles, without local fields or spin–orbit coupling. The free electrons' damping isn't calculated, but taken as 0.1 eV. The transitions between bands are smeared by 0.1 eV, and their lifetimes, which would smooth peaks and dips, are left out.", "A reflectance is a flat surface's at normal incidence, and the colour is that of its mirror reflection in daylight. They and ε are means over polarisations. The film is free-standing and has that mean ε, and the sunlight is AM1.5G. The sphere is far smaller than the wavelength, and a value for a range is a mean over photon energy. The dip is the lowest clear local minimum from 390 to 750 nm, and its place is only rough.", "The lowest plasmon is taken as the first energy at which ε₁ rises through zero with an ε₂ under 2, or under 5 if that zero is sharp. The strongest peak of energy loss can lie far higher. Over 8 eV ε₁ often grazes zero, so the plasmon can be many eV wide, and another zero could have counted. Its energy hasn't been tested against measurement."], "structure": {"cell": {"a": 4.224, "b": 5.064, "c": 9.069}, "sites": [["Y", "1a", 0, 0, 0], ["Ag", "1g", 0, 0.5, 0.5], ["Zn", "1d", 0.5, 0, 0.5], ["Zn", "1f", 0.5, 0.5, 0], ["Zn", "2q", 0, 0, 0.3455], ["Zn", "2r", 0, 0.5, 0.1976], ["Zn", "4v", 0.5, 0.2419, 0.24]], "relaxed_in": "r²SCAN", "starting_structure": "a calculated one from the Alexandria database"}, "values": {"unscreened_plasma_energy_of_free_electrons_eV": 5.34, "least_unscreened_plasma_energy_over_polarisations_eV": 4.49, "polarisation_of_plasmon_and_onset": "along a", "lowest_plasmon_eV": 11.39, "interband_onset_eV": null, "reflectance_percent": {"450 nm": 65, "550 nm": 63, "633 nm": 60, "650 nm": 59}, "permittivity_at_633_nm": {"ε1": -2.0, "ε2": 28}, "dip_in_reflectance": {"wavelength_nm": 720, "reflectance_percent": 59}, "interband_ε2": {"0.5 eV": 75, "0.75 eV": 43, "1 eV": 32, "1.25 eV": 30, "1.5 eV": 25, "2 eV": 28, "3 eV": 17, "5 eV": 4.9}, "plasmonic_quality_−ε1/ε2_at_633_nm": 0.07, "colour_CIELAB": {"L*": 83, "a*": -2, "b*": -2, "C*": 2}, "sunlight_absorbed_by_an_opaque_piece_percent": 33, "daylight_through_a_10_nm_film_percent": 15, "width_of_hyperbolic_range_eV": 0.0, "absorption_of_a_small_sphere_in_water_um2_per_um3": {"400 to 700 nm": 11, "700 to 1350 nm": 4.8}, "mean_interband_ε2_from_800_to_2500_nm": 38}, "ground_state": {"method": "r²SCAN", "program": "dft", "energy_above_hull_meV_per_atom": 92, "magnetic_order": "none"}, "notes_on_the_results": {"notes": ["The free electrons' plasma energy is 5.34 eV (6.5 along a, 4.8 along b and 4.5 along c). The plasmon is given for light polarised along a, where the crystal conducts best. That polarisation's ε₁ first rises through zero at 1.83 eV, but with an ε₂ of 20 that is too damped to count as a plasmon. The lowest zero that is sharp, or has little loss, is the plasmon at 11.39 eV.", "For light polarised along a, the ε₂ of the transitions between bands is already over 1 at 0.3 eV, the lowest energy that is looked at, so no onset is given. A clear window, in which it stays under 1 just above the plasmon, is looked for only where the plasmon lies under 5 eV.", "At 633 nm, by axis, ε is 2.0 + 21i along a, −2.0 + 35i along b and −6.0 + 28i along c. Depending on the polarisation, it reflects 53% along a, 63% along b and 63% along c, a contrast of 10 points.", "The absorption of a small sphere of it in water has no strong, clear peak between 0.5 and 5 eV, but rises to 83 μm² per μm³ by 5 eV. The sphere's plasmon needs ε₁ near −3.5 and a small ε₂.", "From 1.83 eV to 2.21 eV, ε₁ is negative for one polarisation and positive for another, and that is the widest of several such stretches. But to count as hyperbolic it has to be larger in size than ε₂ in both, and no such range is 0.05 eV wide. Within that stretch it comes nearest at 2.04 eV, where ε is 3.0 + 24i along a, −6.5 + 35i along b and −5.5 + 26i along c."]}, "run_times": {"this_property": ["r²SCAN single point with independent-particle optics (12 atoms, 320 k-points, 160-point k-mesh for the optics, 142 bands, k·p interpolation between the k-points): 3.0 min on 4 vCPUs (Intel Xeon)."]}}